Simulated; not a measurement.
{"formula": "ErCuS2", "space_group": "Pnma", "property": "point defect", "of": {"defect": "interstitial H"}, "method": {"name": "DD-RSH-CAM supercell at one k-point, with the atoms held where r²SCAN left them after a search in PBEsol, and corrected for its size", "program": "VASP 6.6.1, with our DFT code for the band gap and the permittivities, and pydefect 0.10.1 for the correction", "known_error": "Hydrogen's levels were 0.13 eV from measured ones on average in eight semiconductors."}, "notes": ["Charges from +1 to −3 were calculated, in a supercell of 64 atoms whose images lie 10.0 Å apart. There, at one mean-value k-point, away from Γ, VASP relaxed 19 defect structures with PBEsol, and then, with r²SCAN, the best at each charge that the defect held. A relaxation stops, often at its first step in the second functional, once it is predicted to gain under 4 meV more in the first or 8 meV in the second, and that gain is counted. One that runs out of steps may have up to 50 meV left. The size correction (after Kumagai and Oba) uses a static permittivity of 13.3 to 16.1 by axis.", "Only its likeliest places were calculated, so a lower one may have been missed. Only the nearest neighbours are listed, so longer bonds may be left out.", "The remaining notes are on the crystal's structure and ground state.", "Er is calculated as trivalent, with its 4f electrons held in the core, so their moment and levels are left out. Its PAW file is pslibrary's, regenerated with an added f projector that was set by agreement with VASP.", "r²SCAN puts Cu's and Ag's filled d levels too high, so such a compound's gap is typically 0.6 to 1.1 eV too narrow, and can close."], "structure": {"cell": {"a": 13.278, "b": 3.911, "c": 6.214}, "sites": [["Er", "4c", 0.1341, 0.25, 0.0003], ["Cu", "4c", 0.4556, 0.25, 0.1215], ["S", "4c", 0.2956, 0.25, 0.2595], ["S", "4c", 0.4603, 0.25, 0.744]], "relaxed_in": "r²SCAN", "starting_structure": "a measured one from the Crystallography Open Database"}, "values": {"host_band_gap_eV": 3.06, "stable_charges": [1, -1], "transition_levels": [{"charges": "+1/-1", "above_valence_band_eV": 1.97, "below_conduction_band_eV": 1.08}]}, "ground_state": {"method": "r²SCAN", "program": "our DFT code", "energy_above_hull_meV_per_atom": 0, "magnetic_order_without_4f_moments": "none"}, "notes_on_the_results": {"notes": ["VASP then ran DD-RSH-CAM on five of the defect's structures and on the perfect cell, with the atoms held. Those are the states that were stable in r²SCAN or might become so, and the hybrid hasn't tested any other charge. The valence-band top is the perfect cell's highest level, moved by r²SCAN's step from its k-point to the true top, and the gap of 3.1 eV is DD-RSH-CAM's by our DFT code. The 4f electrons of Er are held in the core, so any band edge, level or trapping that they would bring is left out. DD-RSH-CAM's share of exact exchange falls from 100% at short range to 14% at long range, which is the inverse of the crystal's electronic permittivity, and is half way between at 0.4 Å. In our tests DD-RSH-CAM gives Cu₂O its measured gap, but makes those of CuCl, CuBr and CuI 0.5 to 0.8 eV too wide.", "As the Fermi level rises through the gap, the defect's charge goes from +1 to −1. (+1/−1) lies 1.97 eV above the valence-band top and 1.08 eV below the conduction-band bottom. It takes more than one electron at once (negative U), and there the charge 0 lies 0.58 eV higher.", "Counting from the valence-band top, the study from r²SCAN's energies, in HSE06's gap of 2.7 eV, has (+1/−1) at 1.62 eV. That puts (+1/−1) 1.04 eV below HSE06's conduction-band bottom.", "At a charge of +1, it has 1 S at 1.38 Å, and one Cu atom has moved 0.8 Å away from it. At a charge of −1, it has 1 Cu at 1.91 Å and 3 Er at 2.13 to 2.20 Å."]}, "run_times": {"this_property": ["Our DFT code, r²SCAN DFPT permittivity and Born charges with their ground state (16 atoms, 48 k-points, 384-point k-mesh for the field's response in a reduced basis): 4.0 min on 16 vCPUs (AMD EPYC).", "Our DFT code, RPA@r²SCAN dielectric matrix at one q-point with its ground state (16 atoms, 4 k-points, 1,346 empty bands, 150 eV screening cutoff): 2.1 min on 16 vCPUs (Intel Xeon).", "Our DFT code, DD-RSH-CAM single point (16 atoms, 30 k-points): 68 s on 16 vCPUs (AMD EPYC).", "Our DFT code, DD-RSH-CAM's screened stand-in single point with band energies (16 atoms, 30 k-points, bands at 4 k-points): 3.6 min on 16 vCPUs (Intel Xeon).", "Our DFT code, r²SCAN single point (16 atoms, 30 k-points): 10 s on 4 vCPUs (AMD EPYC).", "Our DFT code, HSE06 single point with band energies (16 atoms, 30 k-points, bands at 4 k-points): 2.3 min on 16 vCPUs (AMD EPYC).", "Our DFT code, r²SCAN single point with band energies (16 atoms, 64 k-points, bands at 4 k-points): 19 s on 4 vCPUs (AMD EPYC).", "Our DFT code, r²SCAN DFPT Γ-point phonons, permittivity and Born charges with their ground state (16 atoms, 48 k-points, 384-point k-mesh for the field's response in a reduced basis): 8.5 min on 16 vCPUs (AMD EPYC).", "pydefect, finite-size charge corrections, 26 runs: 1 to 3 s each on 4 vCPUs, summing to 48 s.", "Its runs, timed or not, include those on the perfect crystal, and the semilocal search for the defect's structures."]}}